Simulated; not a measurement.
{"material": "monolayer SnS₂ on Bi(01-12)", "family": "contacts to monolayer semiconductors", "design": {"channel": "SnS2", "contact": "Bi", "face": "(01-12)"}, "system": "monolayer SnS₂ on Bi(01-12)", "channel": "SnS₂", "contact": "Bi", "contact_structure": "arsenic type", "contact_face": "(01-12)", "method": "One unstrained sheet on a slab of the contact, relaxed in r²SCAN+rVV10 by our DFT code, with 0.1 eV of Gaussian smearing, from a structure that the learned potential PET-MAD had chosen and relaxed. The Fermi level and the electrostatic potential are from r²SCAN+rVV10 single points in our DFT code. The work of separation is from r²SCAN+rVV10 single points on the whole and its two parts, in our DFT code. The free sheet's HSE06 band edges, from our DFT code, with corrections for spin–orbit coupling and the k-mesh from r²SCAN+rVV10 in VASP 6.6.1 (our patched build), are placed by the electrostatic potential at the sheet's innermost atoms. The values are the cells' weighted mean. The sheet can shift the work function even of this contact's underside, so that is taken from a single point on each bare slab, with the contact's atoms left in place, in r²SCAN+rVV10 in our DFT code. The change in the vacuum level is counted from that bare underside too, so it includes any change that the sheet makes by moving the contact's top atoms.", "check_against_measurements": {"summary": "Against published spectra of 18 monolayers on clean conductors (such as those of Bruix et al.), hole barriers were 0.20 eV off (root mean square, and 0.64 at worst), and the change from one channel to another 0.13 eV off, while three monolayer transistors' electron barriers (Xing et al. and Liu et al.) were 0.16 to 0.63 eV under the calculated ones. The change from one contact to another is much less sure: in those spectra it was 0.23 eV off, no better than predicting no change (0.20), and in devices, mostly of thicker flakes that were calculated as one sheet, it was 0.34 eV off against 0.42, a gain that rests on one laboratory's series, with only 5 of 14 large calculated changes measured at half their size or more. One more measured contact gave no result, as its relaxation didn't settle. A later comparison, with one spectrum each of MoSSe, WSSe, PtTe₂, phosphorene, arsenene and PbI₂ (such as that of Sakano et al.), was worse: their hole barriers were 0.38 eV off (0.73 for phosphorene), and a change of channel 0.41 eV, against 0.73 for predicting none. Beyond those, only the dichalcogenides of Mo and W, PtSe₂, InSe and GaSe were compared. The other properties, the metallic compounds and most of the other contacts weren't.", "properties": {"electron barrier": {"bar": "missed, with an error of 0.23 eV in a change of contact in spectra, against 0.20 for predicting no change, though it met the bar in devices and, over all the spectra, for a change of channel", "least_change_taken_as_resolved": "0.45 eV"}, "hole barrier": {"bar": "missed, with an error of 0.23 eV in a change of contact in spectra, against 0.20 for predicting no change, though it met the bar in devices and, over all the spectra, for a change of channel", "least_change_taken_as_resolved": "0.45 eV"}}, "failed": {"a barrier's change between two contacts, against spectra": "an error in a change of 0.23 eV, against a bar of 0.40 and 0.20 for predicting no change, though it beat that against devices"}}, "limits": "This is an ideal, clean and static contact to an undoped sheet, unlike a metal that is evaporated straight onto one. The free sheet's edges are moved rigidly, which leaves out the contact's screening of the gap and the mixing of their states. Barriers read from transistors can be far lower. Only pure Fe, Co and Ni have spin, and no charge density wave is looked for, though a contact's free top layer can relax into one. A thin slab's work function and the change in its vacuum level swing with its thickness, and the sheet can settle differently on each slab. Here the two slabs' changes are 0.21 eV apart (5.0% of the work function).", "definitions": "The electron barrier is the sheet's conduction edge less the Fermi level, and the hole barrier the Fermi level less its valence edge. The spacing is between the two facing planes of atoms. The work of separation parts the two without letting either relax.", "free_sheet": {"structure": "1T", "lattice_A": [3.655, 3.655], "ionisation_energy_eV": 7.399, "electron_affinity_eV": 4.935}, "values": {"electron_barrier_eV": 0.229, "hole_barrier_eV": 2.234, "work_function_of_slab_underside_eV": 4.116, "vacuum_level_change_on_adding_sheet_eV": 1.055, "rigid_work_of_separation_J_per_m2": 0.338, "spacing_between_outer_planes_A": 3.209}, "cells": [{"contact_thickness": "6 planes", "contact_strains": [0.0109, -0.0082], "area_A2": 173.56, "weight": 0.5, "values": {"electron_barrier_eV": 0.268, "hole_barrier_eV": 2.195, "work_function_of_slab_underside_eV": 4.256, "vacuum_level_change_on_adding_sheet_eV": 0.952, "rigid_work_of_separation_J_per_m2": 0.326, "spacing_between_outer_planes_A": 3.289}, "largest_force_eV_per_A": 0.024, "structure_from_learned_potential": {"cell_A": [[-3.655, 12.662, 0.0], [-12.793, -3.165, 0.0], [0.0, 0.0, 26.688]], "symbols": ["Sn", "S", "S", "Sn", "S", "S", "Sn", "S", "S", "Sn", "S", "S", "Sn", "S", "S", "Sn", "S", "S", "Sn", "S", "S", "Sn", "S", "S", "Sn", "S", "S", "Sn", "S", "S", "Sn", "S", "S", "Sn", "S", "S", "Sn", "S", "S", "Sn", "S", "S", "Sn", "S", "S", "Bi", "Bi", "Bi", "Bi", "Bi", "Bi", "Bi", "Bi", "Bi", "Bi", "Bi", "Bi", "Bi", "Bi", "Bi", "Bi", "Bi", "Bi", "Bi", "Bi", "Bi", "Bi", "Bi", "Bi", "Bi", "Bi", "Bi", "Bi", "Bi", "Bi", "Bi", "Bi", "Bi", "Bi", "Bi", "Bi", "Bi", "Bi", "Bi", "Bi", "Bi", "Bi", "Bi", "Bi", "Bi", "Bi", "Bi", "Bi"], "positions_A": [[-18.209, 7.362, 18.234], [-18.227, 9.481, 19.671], [-16.388, 8.419, 16.728], [-20.05, 10.539, 18.204], [-20.032, 12.649, 19.652], [-18.219, 11.57, 16.686], [-21.865, 13.699, 18.212], [-21.856, 15.808, 19.672], [-20.062, 14.748, 16.68], [-14.559, 7.362, 18.214], [-14.574, 9.472, 19.683], [-12.736, 8.445, 16.723], [-16.396, 10.532, 18.216], [-16.405, 12.652, 19.649], [-14.559, 11.578, 16.721], [-18.219, 13.699, 18.16], [-18.208, 15.803, 19.631], [-16.382, 14.749, 16.668], [-20.031, 16.857, 18.191], [-20.037, 18.961, 19.672], [-18.221, 17.937, 16.682], [-10.914, 7.37, 18.206], [-10.908, 9.471, 19.688], [-9.077, 8.429, 16.724], [-12.743, 10.535, 18.246], [-12.754, 12.655, 19.682], [-10.92, 11.594, 16.743], [-14.575, 13.707, 18.199], [-14.577, 15.818, 19.65], [-12.725, 14.756, 16.722], [-16.391, 16.867, 18.162], [-16.389, 18.961, 19.655], [-14.549, 17.928, 16.689], [-7.242, 7.364, 18.235], [-7.254, 9.48, 19.683], [-5.427, 8.423, 16.729], [-9.09, 10.54, 18.237], [-9.073, 12.649, 19.686], [-7.257, 11.58, 16.722], [-10.912, 13.706, 18.245], [-10.906, 15.822, 19.682], [-9.1, 14.742, 16.72], [-12.736, 16.871, 18.217], [-12.741, 18.981, 19.673], [-10.904, 17.918, 16.728], [-6.254, 8.919, 13.422], [-2.138, 6.538, 13.44], [-12.656, 7.319, 13.435], [-8.544, 4.956, 13.414], [-4.42, 2.598, 13.436], [-0.311, 0.218, 13.413], [-10.834, 1.009, 13.405], [-6.699, -1.377, 13.433], [-10.237, -1.966, 13.502], [-9.781, 8.298, 13.502], [-3.829, -0.386, 13.503], [-3.38, 9.895, 13.479], [-12.071, 4.35, 13.491], [-7.964, 1.976, 13.502], [-5.669, 5.934, 13.478], [-1.558, 3.565, 13.492], [-2.965, 9.626, 10.344], [-11.646, 4.086, 10.344], [-9.362, 8.043, 10.344], [-5.25, 5.669, 10.344], [-1.138, 3.295, 10.344], [-9.819, -2.245, 10.344], [-7.534, 1.712, 10.344], [-3.422, -0.662, 10.344], [-6.904, -1.29, 10.258], [-6.447, 8.998, 10.258], [-0.507, 0.293, 10.258], [-12.844, 7.415, 10.258], [-8.732, 5.041, 10.258], [-4.619, 2.667, 10.258], [-2.335, 6.624, 10.258], [-11.016, 1.084, 10.258], [-12.784, 7.381, 7.0], [-8.672, 5.007, 7.0], [-6.387, 8.964, 7.0], [-2.275, 6.589, 7.0], [-10.956, 1.05, 7.0], [-6.844, -1.324, 7.0], [-4.56, 2.632, 7.0], [-0.448, 0.258, 7.0], [-3.929, -0.369, 7.192], [-3.472, 9.919, 7.192], [-10.326, -1.952, 7.192], [-9.869, 8.336, 7.192], [-5.757, 5.962, 7.192], [-1.645, 3.588, 7.192], [-12.154, 4.379, 7.192], [-8.041, 2.005, 7.192]]}, "structure_after_dft": {"cell_A": [[-3.655, 12.662, 0.0], [-12.793, -3.165, 0.0], [0.0, 0.0, 26.688]], "symbols": ["Sn", "S", "S", "Sn", "S", "S", "Sn", "S", "S", "Sn", "S", "S", "Sn", "S", "S", "Sn", "S", "S", "Sn", "S", "S", "Sn", "S", "S", "Sn", "S", "S", "Sn", "S", "S", "Sn", "S", "S", "Sn", "S", "S", "Sn", "S", "S", "Sn", "S", "S", "Sn", "S", "S", "Bi", "Bi", "Bi", "Bi", "Bi", "Bi", "Bi", "Bi", "Bi", "Bi", "Bi", "Bi", "Bi", "Bi", "Bi", "Bi", "Bi", "Bi", "Bi", "Bi", "Bi", "Bi", "Bi", "Bi", "Bi", "Bi", "Bi", "Bi", "Bi", "Bi", "Bi", "Bi", "Bi", "Bi", "Bi", "Bi", "Bi", "Bi", "Bi", "Bi", "Bi", "Bi", "Bi", "Bi", "Bi", "Bi", "Bi", "Bi"], "positions_A": [[-18.212, 7.364, 18.248], [-18.23, 9.482, 19.691], [-16.397, 8.425, 16.745], [-20.048, 10.531, 18.208], [-20.034, 12.649, 19.65], [-18.212, 11.558, 16.705], [-21.87, 13.701, 18.21], [-21.858, 15.809, 19.683], [-20.066, 14.748, 16.681], [-14.563, 7.363, 18.209], [-14.57, 9.464, 19.695], [-12.731, 8.45, 16.725], [-16.394, 10.533, 18.238], [-16.418, 12.657, 19.669], [-14.567, 11.588, 16.754], [-18.22, 13.697, 18.153], [-18.21, 15.804, 19.625], [-16.371, 14.741, 16.68], [-20.039, 16.86, 18.191], [-20.038, 18.961, 19.682], [-18.224, 17.938, 16.68], [-10.908, 7.37, 18.206], [-10.909, 9.467, 19.693], [-9.062, 8.431, 16.745], [-12.745, 10.534, 18.247], [-12.742, 12.646, 19.701], [-10.911, 11.59, 16.757], [-14.573, 13.704, 18.23], [-14.589, 15.825, 19.669], [-12.738, 14.757, 16.754], [-16.391, 16.866, 18.152], [-16.39, 18.961, 19.649], [-14.534, 17.928, 16.704], [-7.247, 7.364, 18.248], [-7.251, 9.476, 19.705], [-5.432, 8.426, 16.742], [-9.082, 10.534, 18.248], [-9.072, 12.648, 19.694], [-7.251, 11.568, 16.746], [-10.914, 13.706, 18.248], [-10.9, 15.821, 19.696], [-9.102, 14.736, 16.727], [-12.738, 16.867, 18.237], [-12.746, 18.982, 19.691], [-10.913, 17.923, 16.745], [-6.221, 8.865, 13.432], [-2.095, 6.485, 13.462], [-12.626, 7.247, 13.443], [-8.489, 4.91, 13.43], [-4.366, 2.559, 13.442], [-0.276, 0.146, 13.43], [-10.768, 0.939, 13.426], [-6.672, -1.427, 13.428], [-10.207, -2.034, 13.388], [-9.765, 8.254, 13.39], [-3.808, -0.421, 13.39], [-3.354, 9.838, 13.383], [-12.033, 4.29, 13.397], [-7.912, 1.94, 13.388], [-5.629, 5.898, 13.383], [-1.508, 3.527, 13.397], [-2.965, 9.626, 10.268], [-11.646, 4.086, 10.268], [-9.362, 8.043, 10.268], [-5.25, 5.669, 10.268], [-1.138, 3.295, 10.268], [-9.819, -2.245, 10.268], [-7.534, 1.712, 10.268], [-3.422, -0.662, 10.268], [-6.904, -1.29, 10.291], [-6.447, 8.998, 10.291], [-0.507, 0.293, 10.291], [-12.844, 7.415, 10.291], [-8.732, 5.041, 10.291], [-4.619, 2.667, 10.291], [-2.335, 6.624, 10.291], [-11.016, 1.084, 10.291], [-12.784, 7.381, 7.133], [-8.672, 5.007, 7.133], [-6.387, 8.964, 7.133], [-2.275, 6.589, 7.133], [-10.956, 1.05, 7.133], [-6.844, -1.324, 7.133], [-4.56, 2.632, 7.133], [-0.448, 0.258, 7.133], [-3.929, -0.369, 7.12], [-3.472, 9.919, 7.12], [-10.326, -1.952, 7.12], [-9.869, 8.336, 7.12], [-5.757, 5.962, 7.12], [-1.645, 3.588, 7.12], [-12.154, 4.379, 7.12], [-8.041, 2.005, 7.12]]}}, {"contact_thickness": "8 planes", "contact_strains": [0.0109, -0.0082], "area_A2": 173.56, "weight": 0.5, "values": {"electron_barrier_eV": 0.19, "hole_barrier_eV": 2.273, "work_function_of_slab_underside_eV": 3.976, "vacuum_level_change_on_adding_sheet_eV": 1.158, "rigid_work_of_separation_J_per_m2": 0.349, "spacing_between_outer_planes_A": 3.129}, "largest_force_eV_per_A": 0.006, "structure_from_learned_potential": {"cell_A": [[-3.655, 12.662, 0.0], [-12.793, -3.165, 0.0], [0.0, 0.0, 29.907]], "symbols": ["Sn", "S", "S", "Sn", "S", "S", "Sn", "S", "S", "Sn", "S", "S", "Sn", "S", "S", "Sn", "S", "S", "Sn", "S", "S", "Sn", "S", "S", "Sn", "S", "S", "Sn", "S", "S", "Sn", "S", "S", "Sn", "S", "S", "Sn", "S", "S", "Sn", "S", "S", "Sn", "S", "S", "Bi", "Bi", "Bi", "Bi", "Bi", "Bi", "Bi", "Bi", "Bi", "Bi", "Bi", "Bi", "Bi", "Bi", "Bi", "Bi", "Bi", "Bi", "Bi", "Bi", "Bi", "Bi", "Bi", "Bi", "Bi", "Bi", "Bi", "Bi", "Bi", "Bi", "Bi", "Bi", "Bi", "Bi", "Bi", "Bi", "Bi", "Bi", "Bi", "Bi", "Bi", "Bi", "Bi", "Bi", "Bi", "Bi", "Bi", "Bi", "Bi", "Bi", "Bi", "Bi", "Bi", "Bi", "Bi", "Bi", "Bi", "Bi", "Bi", "Bi", "Bi", "Bi", "Bi", "Bi"], "positions_A": [[-25.587, 7.395, 21.435], [-25.597, 9.512, 22.879], [-23.757, 8.448, 19.951], [-27.418, 10.564, 21.401], [-27.418, 12.674, 22.858], [-25.58, 11.618, 19.926], [-29.231, 13.725, 21.383], [-29.233, 15.826, 22.865], [-27.39, 14.798, 19.911], [-21.93, 7.396, 21.46], [-21.926, 9.51, 22.897], [-20.102, 8.426, 19.957], [-23.758, 10.563, 21.436], [-23.75, 12.677, 22.878], [-21.935, 11.594, 19.927], [-25.58, 13.73, 21.419], [-25.581, 15.833, 22.887], [-23.748, 14.782, 19.934], [-27.407, 16.893, 21.423], [-27.414, 18.996, 22.897], [-25.565, 17.956, 19.957], [-18.262, 7.385, 21.449], [-18.27, 9.503, 22.887], [-16.445, 8.44, 19.934], [-20.1, 10.555, 21.423], [-20.09, 12.67, 22.865], [-18.279, 11.586, 19.91], [-21.915, 13.718, 21.41], [-21.905, 15.825, 22.876], [-20.099, 14.766, 19.897], [-23.742, 16.886, 21.45], [-23.745, 18.995, 22.907], [-21.92, 17.94, 19.944], [-14.605, 7.387, 21.41], [-14.621, 9.496, 22.878], [-12.777, 8.463, 19.927], [-16.448, 10.555, 21.419], [-16.452, 12.674, 22.858], [-14.62, 11.608, 19.925], [-18.269, 13.719, 21.383], [-18.259, 15.827, 22.85], [-16.44, 14.776, 19.888], [-20.079, 16.878, 21.403], [-20.08, 18.986, 22.876], [-18.262, 17.949, 19.898], [-6.178, 8.853, 16.624], [-2.044, 6.465, 16.625], [-12.566, 7.237, 16.626], [-8.444, 4.875, 16.62], [-4.32, 2.532, 16.626], [-0.209, 0.14, 16.621], [-10.714, 0.918, 16.617], [-6.599, -1.455, 16.626], [-10.086, -2.074, 16.644], [-9.653, 8.19, 16.644], [-3.688, -0.474, 16.644], [-3.262, 9.804, 16.641], [-11.934, 4.244, 16.643], [-7.812, 1.869, 16.643], [-5.549, 5.847, 16.641], [-1.413, 3.474, 16.644], [-2.965, 9.626, 13.612], [-11.646, 4.086, 13.612], [-9.362, 8.043, 13.612], [-5.25, 5.669, 13.612], [-1.138, 3.295, 13.612], [-9.819, -2.245, 13.612], [-7.534, 1.712, 13.612], [-3.422, -0.662, 13.612], [-6.904, -1.29, 13.589], [-6.447, 8.998, 13.589], [-0.507, 0.293, 13.589], [-12.844, 7.415, 13.589], [-8.732, 5.041, 13.589], [-4.619, 2.667, 13.589], [-2.335, 6.624, 13.589], [-11.016, 1.084, 13.589], [-12.784, 7.381, 10.04], [-8.672, 5.007, 10.04], [-6.387, 8.964, 10.04], [-2.275, 6.589, 10.04], [-10.956, 1.05, 10.04], [-6.844, -1.324, 10.04], [-4.56, 2.632, 10.04], [-0.448, 0.258, 10.04], [-3.929, -0.369, 10.05], [-3.472, 9.919, 10.05], [-10.326, -1.952, 10.05], [-9.869, 8.336, 10.05], [-5.757, 5.962, 10.05], [-1.645, 3.588, 10.05], [-12.154, 4.379, 10.05], [-8.041, 2.005, 10.05], [-9.809, 8.301, 7.029], [-5.697, 5.927, 7.029], [-3.413, 9.884, 7.029], [-12.094, 4.344, 7.029], [-7.982, 1.97, 7.029], [-3.87, -0.404, 7.029], [-1.585, 3.553, 7.029], [-10.266, -1.987, 7.029], [-0.955, 0.551, 7.0], [-13.291, 7.674, 7.0], [-7.351, -1.032, 7.0], [-6.894, 9.256, 7.0], [-2.782, 6.882, 7.0], [-11.464, 1.343, 7.0], [-9.179, 5.3, 7.0], [-5.067, 2.925, 7.0]]}, "structure_after_dft": {"cell_A": [[-3.655, 12.662, 0.0], [-12.793, -3.165, 0.0], [0.0, 0.0, 29.907]], "symbols": ["Sn", "S", "S", "Sn", "S", "S", "Sn", "S", "S", "Sn", "S", "S", "Sn", "S", "S", "Sn", "S", "S", "Sn", "S", "S", "Sn", "S", "S", "Sn", "S", "S", "Sn", "S", "S", "Sn", "S", "S", "Sn", "S", "S", "Sn", "S", "S", "Sn", "S", "S", "Sn", "S", "S", "Bi", "Bi", "Bi", "Bi", "Bi", "Bi", "Bi", "Bi", "Bi", "Bi", "Bi", "Bi", "Bi", "Bi", "Bi", "Bi", "Bi", "Bi", "Bi", "Bi", "Bi", "Bi", "Bi", "Bi", "Bi", "Bi", "Bi", "Bi", "Bi", "Bi", "Bi", "Bi", "Bi", "Bi", "Bi", "Bi", "Bi", "Bi", "Bi", "Bi", "Bi", "Bi", "Bi", "Bi", "Bi", "Bi", "Bi", "Bi", "Bi", "Bi", "Bi", "Bi", "Bi", "Bi", "Bi", "Bi", "Bi", "Bi", "Bi", "Bi", "Bi", "Bi", "Bi", "Bi"], "positions_A": [[-25.59, 7.399, 21.382], [-25.58, 9.502, 22.857], [-23.73, 8.434, 19.927], [-27.419, 10.564, 21.414], [-27.433, 12.684, 22.864], [-25.608, 11.632, 19.918], [-29.231, 13.724, 21.356], [-29.255, 15.821, 22.846], [-27.375, 14.815, 19.919], [-21.93, 7.395, 21.516], [-21.95, 9.538, 22.907], [-20.112, 8.413, 20.009], [-23.764, 10.562, 21.382], [-23.736, 12.665, 22.855], [-21.919, 11.591, 19.898], [-25.58, 13.731, 21.431], [-25.579, 15.833, 22.912], [-23.771, 14.797, 19.927], [-27.407, 16.894, 21.442], [-27.451, 19.002, 22.906], [-25.558, 17.974, 20.008], [-18.264, 7.384, 21.467], [-18.269, 9.501, 22.913], [-16.468, 8.453, 19.927], [-20.102, 10.554, 21.444], [-20.097, 12.691, 22.846], [-18.286, 11.565, 19.92], [-21.923, 13.717, 21.363], [-21.889, 15.813, 22.852], [-20.091, 14.764, 19.862], [-23.743, 16.888, 21.466], [-23.729, 18.985, 22.95], [-21.942, 17.953, 19.937], [-14.609, 7.392, 21.363], [-14.604, 9.489, 22.855], [-12.765, 8.452, 19.897], [-16.45, 10.553, 21.431], [-16.469, 12.681, 22.864], [-14.646, 11.626, 19.918], [-18.269, 13.718, 21.356], [-18.266, 15.831, 22.815], [-16.43, 14.77, 19.872], [-20.085, 16.881, 21.356], [-20.062, 18.977, 22.852], [-18.255, 17.944, 19.861], [-6.162, 8.833, 16.432], [-2.048, 6.459, 16.432], [-12.564, 7.213, 16.432], [-8.428, 4.853, 16.431], [-4.304, 2.526, 16.432], [-0.194, 0.124, 16.431], [-10.686, 0.893, 16.431], [-6.594, -1.47, 16.433], [-10.087, -2.091, 16.796], [-9.68, 8.188, 16.773], [-3.708, -0.46, 16.773], [-3.277, 9.804, 16.801], [-11.96, 4.233, 16.794], [-7.801, 1.867, 16.796], [-5.559, 5.85, 16.801], [-1.422, 3.494, 16.794], [-2.965, 9.626, 13.756], [-11.646, 4.086, 13.756], [-9.362, 8.043, 13.756], [-5.25, 5.669, 13.756], [-1.138, 3.295, 13.756], [-9.819, -2.245, 13.756], [-7.534, 1.712, 13.756], [-3.422, -0.662, 13.756], [-6.904, -1.29, 13.396], [-6.447, 8.998, 13.396], [-0.507, 0.293, 13.396], [-12.844, 7.415, 13.396], [-8.732, 5.041, 13.396], [-4.619, 2.667, 13.396], [-2.335, 6.624, 13.396], [-11.016, 1.084, 13.396], [-12.784, 7.381, 9.883], [-8.672, 5.007, 9.883], [-6.387, 8.964, 9.883], [-2.275, 6.589, 9.883], [-10.956, 1.05, 9.883], [-6.844, -1.324, 9.883], [-4.56, 2.632, 9.883], [-0.448, 0.258, 9.883], [-3.929, -0.369, 10.272], [-3.472, 9.919, 10.272], [-10.326, -1.952, 10.272], [-9.869, 8.336, 10.272], [-5.757, 5.962, 10.272], [-1.645, 3.588, 10.272], [-12.154, 4.379, 10.272], [-8.041, 2.005, 10.272], [-9.809, 8.301, 7.252], [-5.697, 5.927, 7.252], [-3.413, 9.884, 7.252], [-12.094, 4.344, 7.252], [-7.982, 1.97, 7.252], [-3.87, -0.404, 7.252], [-1.585, 3.553, 7.252], [-10.266, -1.987, 7.252], [-0.955, 0.551, 6.845], [-13.291, 7.674, 6.845], [-7.351, -1.032, 6.845], [-6.894, 9.256, 6.845], [-2.782, 6.882, 6.845], [-11.464, 1.343, 6.845], [-9.179, 5.3, 6.845], [-5.067, 2.925, 6.845]]}}], "notes_on_the_results": {"notes": ["in the first cell, the slab no longer has its crystal's structure, since two of its planes that were built 0.21 Å apart are now nearly level (0.02 Å apart)", "in the second cell, the slab no longer has its crystal's structure, since two of its planes that were built 0.21 Å apart have changed places, and lie 0.39 Å apart", "in the slab's own method the sheet's conduction edge lies at +0.00 eV from the Fermi level, so with 0.1 eV of smearing electrons enter that band and hold the Fermi level there; the electron barrier uses HSE06's edge with its spin–orbit shift, which lies at +0.23 eV from that one"]}, "run_times": ["starting structure from the learned potential PET-MAD, 2 runs (93 to 109 atoms): 27 to 49 s each on 16 vCPUs (AMD EPYC).", "r²SCAN+rVV10 relaxation in our DFT code (93 atoms): 921 s on 16 vCPUs (AMD EPYC).", "r²SCAN+rVV10 single point in our DFT code, 2 runs (93 to 109 atoms): 83 to 175 s each on 60 vCPUs (AMD EPYC).", "r²SCAN+rVV10 single points on the whole and its two parts in our DFT code (93 atoms): 459 s on 16 vCPUs (Intel Xeon).", "r²SCAN+rVV10 relaxation in our DFT code (109 atoms): 1,072 s on 60 vCPUs (AMD EPYC).", "r²SCAN+rVV10 single points on the whole and its two parts in our DFT code (109 atoms): 263 s on 60 vCPUs (AMD EPYC).", "single point in r²SCAN+rVV10, in our DFT code, 2 runs (48 to 64 atoms): 43 to 45 s each on 16 vCPUs (AMD EPYC)."]}